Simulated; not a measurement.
{"formula": "PbZnF6", "space_group": "R-3", "property": "electronic permittivity and Born charges", "method": {"name": "HSE06 perturbation theory, with the ions held, on the structure from r²SCAN", "program": "dft", "known_error": "In our tests of HSE06 on 19 crystals without moments, the electronic permittivity was typically 2% from the measured one, and at worst 35% too low."}, "notes": ["The indices and the reflectance, at normal incidence, hold well below the gap and above the vibrations, and the polarisability is by Clausius and Mossotti's relation. A single permittivity is a mean over directions, and the single index and the reflectance follow from the mean electronic permittivity. The principal indices are listed lowest first, and the birefringence is their spread.", "Tensors have x along a and y in the plane of a and b, and a Born tensor is that of the atom at its site's listed position, with a row for each direction of the field.", "The structure's stability wasn't tested in HSE06.", "The values leave out spin–orbit coupling.", "The remaining notes are on the crystal's structure and ground state.", "The gap of a halide in r²SCAN is typically 25 to 35% too narrow, by our tests."], "structure": {"cell": {"a": 5.173, "c": 14.321}, "sites": [["Pb", "3a", 0, 0, 0], ["Zn", "3b", 0, 0, 0.5], ["F", "18f", 0.0073, 0.3621, 0.2488]], "relaxed_in": "r²SCAN", "starting_structure": "a measured one from the Crystallography Open Database"}, "values": {"electronic_permittivity": 2.46, "refractive_index": 1.57, "principal_refractive_indices": [1.563, 1.563, 1.584], "birefringence": 0.021, "reflectance_below_the_gap": 0.049, "electronic_polarisability_Å3_per_formula_unit": 8.66, "electronic_permittivity_tensor": [[2.44, 0, 0], [0, 2.44, 0], [0, 0, 2.51]], "born_charges_e": [{"site": "Pb", "mean": 3.93, "tensor": [[3.93, -0.28, 0], [0.28, 3.93, 0], [0, 0, 3.95]]}, {"site": "Zn", "mean": 2.53, "tensor": [[2.44, 0.39, 0], [-0.39, 2.44, 0], [0, 0, 2.72]]}, {"site": "F", "mean": -1.08, "tensor": [[-1.26, -0.25, 0.49], [-0.21, -0.86, 0.23], [0.48, 0.24, -1.11]]}]}, "ground_state": {"method": "r²SCAN", "program": "dft", "energy_above_hull_meV_per_atom": 0, "magnetic_order": "none"}, "run_times": {"this_property": ["HSE06 single point (8 atoms, 50 k-points): 7 s on 16 vCPUs (AMD EPYC).", "HSE06 DFPT permittivity and Born charges with their ground state (8 atoms, 50 k-points, further k-points of its own for the field's response): 27 s on 16 vCPUs (AMD EPYC).", "Together these used 9.1 vCPU-minutes."]}}